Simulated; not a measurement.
{"property": "hyperfine couplings of a paramagnetic defect, as ESR and ENDOR would see them", "host": "SiGe, ordered as zinc blende (the real alloy is random)", "formula": "SiGe", "defect": "B on a site of Si next to an interstitial F", "symbol": "B_Si–F_i", "charge": -1, "spin_S": "1/2", "method": "Every coupling is calculated by DFT, and not measured, in the plane-wave PAW program VASP 6.6.1 (a patched build), with the tensors as in Szász, Hornos, Marsman and Gali (Phys. Rev. B 88, 075202). Each is under its method's name: the screened hybrid HSE06; DD-PBE0, an unscreened hybrid with a share of 1/ε∞ = 0.081 of exact exchange (with ε∞ from HSE06 in our DFT code); the meta-GGA r²SCAN; or the GGA PBEsol. With less exact exchange a trapped carrier tends to spread further. The cell has 216 sites, on r²SCAN's lattice from our DFT code, with the Γ point alone, a cutoff of 400 eV and the PAW files B, F, Ge_GW and Si_GW. The starting structure and the spin came from an earlier search over sites, shapes and spins, in r²SCAN and HSE06 in our DFT code. HSE06 relaxed it at that spin, aiming at forces under 0.05 eV/Å. Each method was then made self-consistent at that one structure and spin, from HSE06's orbitals. To show the one k-point's error, which is probably smaller in the hybrids, PBEsol was also run on a 2×2×2 Monkhorst–Pack mesh. The contact term includes VASP's perturbative term for the core's polarisation at B and F, which VASP finds with a GGA's potential in every method. It leaves out the frozen core's polarisation at Ge and Si. No quadrupole coupling is given for Ge, as the field gradient there depends too much on the PAW file or on spin–orbit coupling. The calculation is scalar-relativistic, with no spin–orbit coupling, and so has no g shift and no orbital term. It has no vibrations either. Nuclear spins, moments and abundances are from EasySpin's table, after Stone (IAEA INDC(NDS)-0658 and 0650).", "lab_check": "For nuclei other than transition-metal guests' own, the method passed its check against 73 measured couplings of 45 centres: HSE06's median error in a coupling's size was 7%, with 65 within 30%. DD-PBE0's was 7%, r²SCAN's 10% and PBEsol's 19%. HSE06's median error in 16 measured quadrupole couplings' sizes was 8%, and 58 of 71 centres had the point group of their source's model. Signs weren't checked, and many of the measured values were read from abstracts or from others' tables. Another 8 measured centres have no finished calculation.", "known_error": "In tests in HSE06 on a few centres, the largest coupling of the atom with the most spin changed by up to 7% in a cell twice as large (5 centres, in SiC, AlN, Si₃N₄ and HfO₂), by up to 3% with a higher cutoff and finer grids (9 centres), and by under 1% when relaxed further (10). In the first two of those tests, weaker couplings changed by up to 11% and 6%. All of those were at the Γ point. For five more centres in smaller cells of InGaZnO₄, In₂O₃ and ZnO, three of them at a mean-value point, the higher cutoff and finer grids changed none by over 4%. In narrower gaps the spin reaches further, and the errors are larger: for Se⁺ in Si, in PBEsol, 512 sites on a mesh changed the nearest Si's coupling by about 20%, and a weaker one by over a factor of two. Each PAW file was tested on a few small radicals or free ions, against all-electron X2C in PySCF in the same functional, with the coupling's operator by our own code. Each isotope below has VASP's error in a for the worst test with s-like spin, and for the worst with pure p or d spin, whose a comes from polarisation alone, where there was such a test. Those errors are percentages of the all-electron HSE06 value, and a positive one lies on the side away from zero. With p or d spin, much of r²SCAN's and PBEsol's difference from HSE06 in a is this error in the core's treatment, so b and the atoms' spins compare the functionals more fairly. The field gradients weren't tested in that way. Quadrupole couplings of B, Zn, Ga, Ge and In may be somewhat off. Searching 61 defects again, with three times the random moves, found a lower state at 7 of their 183 stable charges (4%).", "definitions": "Couplings are for H = S·A·I, with the state's whole spin S, and include the sign of the isotope's magnetic moment. The isotropic part a is the contact term. The axial part b is half of the dipolar principal value of largest size, so an axial tensor has a + 2b along its axis and a − b across it. At g = 2, 28.0 MHz splits a line by 1 mT. Vzz is the electric field gradient's principal value of largest size, and η is |Vxx − Vyy|/|Vzz|. In the methods other than HSE06, b and Vzz are from the principal values whose axes lie nearest to HSE06's. An atom's spin is the net spin, in electrons, of all the space that is nearer to it than to any other atom, so a vacancy's is shared among its neighbours. The parts by angular momentum are those within its PAW sphere, which misses much of a diffuse orbital and can take in some of a neighbour's. Places are in Å from the defect's middle. They and the axes are in the Cartesian frame of the primitive cell below. A small v is a vacancy.", "notes": ["In the search this charge was never the lowest, at any Fermi level in the gap, so it would be seen only out of equilibrium, as after light or irradiation.", "In HSE06 14% of the net spin lies on the half of the cell's atoms that are furthest from the defect and from its main spins, so its couplings probably depend on the cell's size."], "structure_in_HSE06": {"in_words": "One F lies between the sites, with 1 B at 1.43 Å and 2 Ge at 2.20 to 2.85 Å. One B lies 0.31 Å from a 4-fold site of Si, with 1 F at 1.43 Å and 3 Ge at 2.14 Å. Those two atoms are 1.43 Å apart.", "atoms_as_element_x_y_z_spin": ["F -0.42 -0.40 -0.42 0.04", "B 0.42 0.40 0.42 0.01", "Ge 1.59 1.56 -0.95 0.00", "Ge 1.58 -0.97 1.57 0.00", "Ge -0.94 1.56 1.59 0.00", "Ge -1.67 -1.71 -1.68 0.30", "Si -2.62 0.23 -2.63 0.04", "Si -2.62 -2.65 0.26 0.04", "Si 0.27 -2.65 -2.63 0.04"]}, "spin_on_all_atoms_by_element": {"HSE06": {"B": 0.01, "F": 0.04, "Ge": 0.58, "Si": 0.37}, "DD-PBE0": {"B": 0.01, "F": 0.03, "Ge": 0.56, "Si": 0.41}, "r²SCAN": {"B": 0.01, "F": 0.03, "Ge": 0.55, "Si": 0.41}, "PBEsol": {"B": 0.01, "F": 0.03, "Ge": 0.52, "Si": 0.44}, "PBEsol on the mesh": {"B": 0.01, "F": 0.03, "Ge": 0.54, "Si": 0.42}}, "isotopes": {"¹⁹F": {"I": "1/2", "γ/2π_MHz/T": 40.078, "natural_abundance_percent": 100.0, "tests_on_radicals": {"with s-like spin": {"all_electron_a_in_HSE06_MHz": 999, "VASP's_error_percent": {"HSE06": -1, "r²SCAN": 7, "PBEsol": 0}}, "with pure p spin": {"all_electron_a_in_HSE06_MHz": 153, "VASP's_error_percent": {"HSE06": 32, "r²SCAN": 205, "PBEsol": 59}}, "VASP's_error_in_b_in_HSE06_percent": 1}}, "¹¹B": {"I": "3/2", "γ/2π_MHz/T": 13.663, "Q_barn": 0.04059, "natural_abundance_percent": 80.1, "tests_on_radicals": {"with s-like spin": {"all_electron_a_in_HSE06_MHz": 375, "VASP's_error_percent": {"HSE06": 1, "r²SCAN": 2, "PBEsol": 4}}, "with pure p spin": {"all_electron_a_in_HSE06_MHz": -22.0, "VASP's_error_percent": {"HSE06": 99, "r²SCAN": -81, "PBEsol": 5}}, "VASP's_error_in_b_in_HSE06_percent": 2}}, "⁷³Ge": {"I": "9/2", "γ/2π_MHz/T": -1.49, "Q_barn": -0.19, "natural_abundance_percent": 7.73, "tests_on_radicals": {"with s-like spin": {"all_electron_a_in_HSE06_MHz": -209, "VASP's_error_percent": {"HSE06": 1, "r²SCAN": -2, "PBEsol": 1}}, "with pure p spin": {"all_electron_a_in_HSE06_MHz": -60.2, "VASP's_error_percent": {"HSE06": -3, "r²SCAN": -14, "PBEsol": 0}}, "VASP's_error_in_b_in_HSE06_percent": 1}}, "²⁹Si": {"I": "1/2", "γ/2π_MHz/T": -8.465, "natural_abundance_percent": 4.6832, "tests_on_radicals": {"with s-like spin": {"all_electron_a_in_HSE06_MHz": -416, "VASP's_error_percent": {"HSE06": 1, "r²SCAN": -5, "PBEsol": 2}}, "with pure p spin": {"all_electron_a_in_HSE06_MHz": -145, "VASP's_error_percent": {"HSE06": 3, "r²SCAN": -15, "PBEsol": 8}}, "VASP's_error_in_b_in_HSE06_percent": -1}}}, "about_the_shells": "No symmetry was imposed on the runs. The approximate point group has those of the crystal's operations that keep the nearby atoms within 0.07 Å (0.2 Å in a flexible network, if its bonds match), and the main spins and their couplings within 15%, in HSE06 or on a mesh if one was run. Spins and tensors are averaged over it, since the supercell and its k-point often have less symmetry than the defect. Where they split like nuclei by more than that, the group found is too low. A shell is the nuclei of one element that lie about as far from the defect's middle and whose principal values match within about 5% of the largest, by symmetry or by chance. Its values are their mean, and its place, neighbours and axis are those of one of them. Only the defect's own atoms, those with the most spin and the most strongly coupled are given, and none that lies nearly as close to the defect's image in the next cell. The values are for one frozen structure, whose spin can be gathered on fewer atoms than ESR finds. A real centre that hops or tunnels between like distortions shows their average, and one on another of the host's sites may differ.", "approximate_point_group": "C3v", "shells": [{"nucleus": "¹⁹F", "count": 1, "role": "the defect's own", "place_Å": "-0.42 -0.40 -0.42", "from_the_nearest_atom_with_the_most_spin_Å": 2.2, "neighbours": "1 B at 1.43 Å", "spin_on_each_atom": {"HSE06": 0.036, "DD-PBE0": 0.031, "r²SCAN": 0.034, "PBEsol": 0.025, "PBEsol on the mesh": 0.031}, "spin_in_its_sphere_in_HSE06": {"s": 0.004, "p": 0.007}, "isotropic_a_MHz": {"PBEsol": 266, "PBEsol on the mesh": 382}, "core's_part_of_a_in_HSE06_MHz": -4.21, "axial_b_MHz": {"HSE06": 17.7, "DD-PBE0": 16.5, "r²SCAN": 16.9, "PBEsol": 14.6, "PBEsol on the mesh": 14.7}, "principal_values_in_HSE06_MHz": [457, 404, 404], "axis_of_b_in_HSE06": "0.58 0.58 0.58"}, {"nucleus": "¹¹B", "count": 1, "role": "the defect's own", "place_Å": "0.42 0.40 0.42", "from_the_nearest_atom_with_the_most_spin_Å": 3.63, "neighbours": "1 F at 1.43 Å and 3 Ge at 2.14 Å", "spin_on_each_atom": {"HSE06": 0.008, "DD-PBE0": 0.007, "r²SCAN": 0.008, "PBEsol": 0.007, "PBEsol on the mesh": 0.009}, "spin_in_its_sphere_in_HSE06": {"s": 0.001, "p": 0.005}, "isotropic_a_MHz": {"HSE06": 1.75, "DD-PBE0": 1.85, "r²SCAN": 3.46, "PBEsol": 2.48, "PBEsol on the mesh": 1.22}, "core's_part_of_a_in_HSE06_MHz": -0.99, "axial_b_MHz": {"HSE06": 0.86, "DD-PBE0": 0.8, "r²SCAN": 0.9, "PBEsol": 0.68, "PBEsol on the mesh": 0.85}, "principal_values_in_HSE06_MHz": [3.47, 0.88, 0.88], "axis_of_b_in_HSE06": "0.58 0.58 0.58", "quadrupole_coupling_eQVzz/h_MHz": {"HSE06": 0.94, "DD-PBE0": 0.97, "r²SCAN": 0.97, "PBEsol": 0.94, "PBEsol on the mesh": 0.84}, "η_in_HSE06": 0.0}, {"nucleus": "⁷³Ge", "count": 1, "role": "the one with the most spin in HSE06", "place_Å": "-1.67 -1.71 -1.68", "neighbours": "1 F at 2.20 Å and 3 Si at 2.36 Å", "spin_on_each_atom": {"HSE06": 0.301, "DD-PBE0": 0.255, "r²SCAN": 0.278, "PBEsol": 0.201, "PBEsol on the mesh": 0.236}, "spin_in_its_sphere_in_HSE06": {"s": 0.018, "p": 0.137, "d": 0.006}, "isotropic_a_MHz": {"HSE06": -55.8, "DD-PBE0": -49.8, "r²SCAN": -53.7, "PBEsol": -46.6, "PBEsol on the mesh": -41.0}, "axial_b_MHz": {"HSE06": -15.7, "DD-PBE0": -13.3, "r²SCAN": -15.2, "PBEsol": -10.2, "PBEsol on the mesh": -12.3}, "principal_values_in_HSE06_MHz": [-87.3, -40.1, -40.1], "axis_of_b_in_HSE06": "0.58 0.58 0.58"}, {"nucleus": "²⁹Si", "count": 3, "place_Å": "0.27 -2.65 -2.63", "from_the_nearest_atom_with_the_most_spin_Å": 2.36, "neighbours": "4 Ge at 2.36 to 2.40 Å", "spin_on_each_atom": {"HSE06": 0.042, "DD-PBE0": 0.04, "r²SCAN": 0.042, "PBEsol": 0.037, "PBEsol on the mesh": 0.037}, "spin_in_its_sphere_in_HSE06": {"s": 0.008, "p": 0.005, "d": 0.003}, "isotropic_a_MHz": {"HSE06": -71.8, "DD-PBE0": -69.0, "r²SCAN": -73.0, "PBEsol": -60.6, "PBEsol on the mesh": -48.7}, "axial_b_MHz": {"HSE06": -2.31, "DD-PBE0": -2.16, "r²SCAN": -2.4, "PBEsol": -1.9, "PBEsol on the mesh": -1.88}, "principal_values_in_HSE06_MHz": [-76.4, -69.6, -69.3], "axis_of_b_in_HSE06": "0.59 -0.57 -0.57"}, {"nucleus": "²⁹Si", "count": 3, "place_Å": "-5.36 -5.38 0.24", "from_the_nearest_atom_with_the_most_spin_Å": 5.55, "neighbours": "4 Ge at 2.39 to 2.40 Å", "spin_on_each_atom": {"HSE06": 0.024, "DD-PBE0": 0.024, "r²SCAN": 0.026, "PBEsol": 0.022, "PBEsol on the mesh": 0.023}, "spin_in_its_sphere_in_HSE06": {"s": 0.004, "p": 0.008}, "isotropic_a_MHz": {"HSE06": -37.3, "DD-PBE0": -33.8, "r²SCAN": -36.7, "PBEsol": -29.8, "PBEsol on the mesh": -38.3}, "axial_b_MHz": {"HSE06": -2.36, "DD-PBE0": -2.28, "r²SCAN": -2.49, "PBEsol": -2.12, "PBEsol on the mesh": -2.07}, "principal_values_in_HSE06_MHz": [-42.1, -35.1, -34.9], "axis_of_b_in_HSE06": "0.62 0.62 -0.48"}, {"nucleus": "⁷³Ge", "count": 3, "place_Å": "-3.99 -1.18 -3.99", "from_the_nearest_atom_with_the_most_spin_Å": 3.32, "neighbours": "4 Si at 2.39 to 2.40 Å", "spin_on_each_atom": {"HSE06": 0.018, "DD-PBE0": 0.017, "r²SCAN": 0.014, "PBEsol": 0.016, "PBEsol on the mesh": 0.018}, "spin_in_its_sphere_in_HSE06": {"s": 0.004, "p": -0.004, "d": 0.004}, "isotropic_a_MHz": {"HSE06": -17.2, "DD-PBE0": -16.2, "r²SCAN": -16.4, "PBEsol": -14.7, "PBEsol on the mesh": -15.9}, "axial_b_MHz": {"HSE06": 0.34, "DD-PBE0": 0.22, "r²SCAN": 0.4, "PBEsol": 0.11, "PBEsol on the mesh": 0.11}, "principal_values_in_HSE06_MHz": [-17.6, -17.5, -16.5], "axis_of_b_in_HSE06": "0.67 -0.32 0.67"}, {"nucleus": "²⁹Si", "count": 6, "place_Å": "-2.52 -5.32 3.00", "from_the_nearest_atom_with_the_most_spin_Å": 5.97, "neighbours": "4 Ge at 2.40 to 2.41 Å", "spin_on_each_atom": {"HSE06": 0.008, "DD-PBE0": 0.008, "r²SCAN": 0.009, "PBEsol": 0.009, "PBEsol on the mesh": 0.008}, "spin_in_its_sphere_in_HSE06": {"s": 0.001, "p": 0.001}, "isotropic_a_MHz": {"HSE06": -11.1, "DD-PBE0": -11.6, "r²SCAN": -12.1, "PBEsol": -10.9, "PBEsol on the mesh": -8.27}, "axial_b_MHz": {"HSE06": -0.51, "DD-PBE0": -0.5, "r²SCAN": -0.61, "PBEsol": -0.45, "PBEsol on the mesh": -0.38}, "principal_values_in_HSE06_MHz": [-12.1, -10.8, -10.4], "axis_of_b_in_HSE06": "0.85 0.05 -0.53"}, {"nucleus": "²⁹Si", "count": 3, "caution": "Some of these results are doubtful; see the notes after them.", "place_Å": "-2.54 -5.34 -2.55", "from_the_nearest_atom_with_the_most_spin_Å": 3.83, "neighbours": "4 Ge at 2.40 to 2.41 Å", "spin_on_each_atom": {"HSE06": 0.007, "DD-PBE0": 0.007, "r²SCAN": 0.006, "PBEsol": 0.007, "PBEsol on the mesh": 0.007}, "spin_in_its_sphere_in_HSE06": {"s": 0.001, "p": -0.001, "d": 0.001}, "isotropic_a_MHz": {"HSE06": -9.47, "DD-PBE0": -9.5, "r²SCAN": -10.2, "PBEsol": -9.35, "PBEsol on the mesh": -5.7}, "axial_b_MHz": {"HSE06": 0.16, "DD-PBE0": 0.13, "r²SCAN": 0.15, "PBEsol": 0.1, "PBEsol on the mesh": 0.07}, "principal_values_in_HSE06_MHz": [-9.64, -9.62, -9.16], "axis_of_b_in_HSE06": "-0.41 0.81 -0.41", "notes_on_the_results": {"caution": ["Between the one k-point and the mesh, PBEsol differs by over a third in this shell's largest hyperfine coupling, so every method is rough there."]}}], "agreement_between_methods": {"about": "Each is against HSE06. The overlap is 1 − Σ|s − s′|/Σ(|s| + |s′|) over all atoms, and is 1 where their spins are the same. The counts and the mean are over the shells above that have a principal value of 5 MHz or more in HSE06, and the mean is of the changes' sizes, in the principal value whose axis lies nearest to that of HSE06's largest.", "DD-PBE0": {"overlap_of_the_atoms'_spins": 0.94, "shells_with_the_same_sign_of_a": "7 of 7", "same_strongest_shell": true, "mean_change_in_the_largest_principal_value_percent": 7}, "r²SCAN": {"overlap_of_the_atoms'_spins": 0.95, "shells_with_the_same_sign_of_a": "7 of 7", "same_strongest_shell": true, "mean_change_in_the_largest_principal_value_percent": 5}, "PBEsol": {"overlap_of_the_atoms'_spins": 0.85, "shells_with_the_same_sign_of_a": "7 of 7", "same_strongest_shell": true, "mean_change_in_the_largest_principal_value_percent": 16}}, "host_crystal": {"space_group": "F-43m", "primitive_cell_Å": ["2.7734 -2.7734 0.0000", "-2.7734 0.0000 -2.7734", "2.7734 2.7734 0.0000"], "supercell_matrix": [[3, 6, 3], [3, 0, 3], [3, 0, -3]], "nearest_image_Å": 16.6}, "run_times": ["a rough start in PBEsol or PBEsol+U, an HSE06 relaxation, and the couplings in HSE06 and then in the three other methods, and in PBEsol on a mesh, in VASP (217 atoms): 10,549 s on 32 vCPUs (Intel Xeon)."]}